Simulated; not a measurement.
{"material": "amorphous SiO₂/largely crystalline HfO₂ with an oxide layer of 75% Tc and 25% Na", "family": "dipole layers between amorphous silica and largely crystalline hafnia", "design": {"dopant": "Na", "codopant": "Tc", "share": 75}, "added_cations_1e14_per_cm2": {"Na": 1.81, "Tc": 5.44}, "method": "Learned potentials made this structure. NEP89 quenched the two films, and PET-MAD relaxed them, and then, with every mass set to 25 u, melted the middle of the stack at 5000 K, held it at 3200 K for 4.5 ps, cooled it to 1400 K in 9 ps and then to 100 K, and relaxed it. r²SCAN at 500 eV (PAW, Γ point, dipole correction) then relaxed it for up to 12 steps, towards 0.12 eV/Å. Atoms tagged 0 stayed where the potentials put them, and those tagged 2 moved as one body. The undoped stacks' and crystalline oxides' values were calculated beforehand in the DFT code, with the same PAW files. A threshold shift is the vacuum step of a blank, which is the same stack with a layer of HfO₂, less this stack's. In trials with Tc alone, no chain of bonds joined the silica to the hafnia in 8 of 11 cells. The shift of such a cell is that of two separate faces with the oxide between them, and not of a bonded gate stack.", "check_against_measurements": "This method missed its check: for six elements, differences between mean shifts were 0.32 V off, where 0.25 was allowed and predicting no change gives 0.44. That supports a large change's direction, and not its size. The other quantities are unchecked. No measured shift was compared for Na. No measured shift was compared for Tc.", "limits": "There is no silicon channel, gate metal or fixed charge, and the layer was put at the interface by hand. The potentials have no explicit long-range electrostatics. PET-MAD's energies favour large dipoles more than r²SCAN's do, so it probably exaggerates differences between layers. The slab's free faces can set its gap. The melt's height is fixed by an assumed volume for each oxide, which the added thickness mostly repeats.", "note": "This is one small glass. Its step scatters from glass to glass by 0.6 to 1.2 V, depending on the layer, so only the mean of many is a prediction. A state's shares are as the DFT code divides it among the atoms, and another division would give other shares.", "zero_of_the_shifts": "The blank only adds HfO₂ to HfO₂, which should shift nothing, yet its vacuum step lies 0.26 ± 0.05 V from that of the stack with no layer, for an unknown cause. So the zero of these shifts is unsure by about that much, and those from the blank were mostly more negative than the measured ones.", "r2SCAN": {"vacuum_step_hafnia_less_silica_eV": -1.182, "slab_gap_eV": 0.25, "highest_filled_state_shares": {"O": 0.92, "Si": 0.05, "Hf": 0.0, "Tc": 0.03, "Na": 0.01}, "lowest_empty_state_shares": {"O": 0.5, "Si": 0.0, "Hf": 0.03, "Tc": 0.47, "Na": 0.0}, "threshold_shift_V": -0.235, "largest_force_left_eV_per_angstrom": 0.065, "dopants": {"Na": {"effective_coordination_number": 4.31, "oxygen_bond_angstrom": 2.385, "share_of_its_oxygens_on_Si": 0.2, "share_of_its_oxygens_on_Hf": 0.3}, "Tc": {"effective_coordination_number": 4.02, "oxygen_bond_angstrom": 1.723, "share_of_its_oxygens_on_Si": 0.16, "share_of_its_oxygens_on_Hf": 0.36}}, "Si_O_Si_bridges": 45, "oxygens_on_one_Si": 6, "O_O_bonds": 0}, "structure_from_the_learned_potentials": {"cell_angstrom": [10.5, 10.5, 31.0], "elements": "O O O O O O Si O O O O O Si Si O O Si O O Si O O Si Si O O O Si O Si Si O O O O O Si O O O Si O O Si Si Si O Si Si Si Si Si O O Si Si O O O O O Si O O Si O O O O O O O Hf O Hf Hf O Hf Hf Hf O Hf O O O O O O O Hf Hf O Hf Hf O O O O Hf O O O Hf O O O O Hf O O O O O Hf O O O Hf Hf Hf O Hf O O O Hf Hf O O O O O O O O O O Hf Hf O O O Hf O O O O Tc O Na O O O O O Tc O O O Tc O Tc O Tc O O O O Na O O O Tc O", "tags": "110111010000111101000011111101010110011010100010111110011111100110000001211121212222122121212111212211212112111221112111122221221122122221211122111111111111111111111111111111", "positions_angstrom": [[8.533, 3.962, 10.817], [3.218, 9.954, 12.385], [5.738, 10.232, 6.14], [6.359, 8.087, 10.299], [6.926, 8.144, 15.27], [4.465, 0.718, 10.502], [6.43, 6.566, 7.368], [0.051, 5.594, 11.57], [1.25, 0.537, 7.253], [0.655, 1.933, 5.132], [3.642, 8.702, 6.578], [6.142, 5.999, 8.89], [5.392, 3.213, 12.613], [5.229, 6.958, 9.862], [10.038, 1.368, 8.961], [3.967, 9.326, 15.114], [0.728, 7.141, 7.769], [2.258, 1.832, 9.292], [9.621, 7.134, 5.222], [8.644, 1.46, 8.107], [10.139, 5.967, 7.526], [3.02, 0.403, 5.46], [4.279, 6.05, 12.786], [10.328, 1.346, 12.725], [7.536, 6.98, 12.38], [7.653, 1.351, 10.923], [9.104, 7.42, 10.368], [7.904, 3.826, 14.487], [0.461, 9.756, 5.027], [7.761, 7.953, 11.12], [0.999, 1.764, 8.289], [4.635, 6.333, 11.193], [2.16, 6.698, 7.116], [0.957, 7.101, 9.374], [6.009, 3.308, 11.08], [4.944, 6.432, 6.653], [1.363, 0.512, 5.636], [7.628, 2.581, 8.8], [10.109, 5.94, 16.69], [7.773, 0.113, 7.881], [3.281, 0.544, 9.42], [8.379, 9.39, 5.71], [5.575, 6.552, 13.705], [7.14, 9.61, 6.767], [4.124, 10.233, 6.517], [3.674, 7.267, 7.288], [4.444, 1.894, 12.818], [10.28, 2.947, 6.117], [0.149, 7.068, 10.767], [7.607, 0.285, 12.108], [1.821, 9.62, 11.524], [7.413, 2.854, 10.384], [9.003, 4.39, 13.403], [0.056, 8.493, 7.173], [9.87, 8.713, 5.72], [4.528, 0.44, 12.111], [0.717, 0.257, 11.946], [0.984, 8.197, 11.665], [4.407, 4.422, 12.905], [5.597, 9.482, 17.536], [0.013, 2.821, 12.052], [9.252, 5.818, 6.17], [8.962, 2.128, 6.655], [8.23, 9.397, 11.633], [9.664, 4.237, 11.931], [9.746, 4.379, 5.526], [3.961, 7.389, 8.884], [6.796, 8.162, 7.431], [7.65, 5.815, 6.575], [4.055, 0.388, 8.011], [0.745, 3.134, 7.433], [2.298, 9.842, 9.969], [5.121, 6.693, 24.443], [9.351, 4.198, 21.688], [9.859, 9.428, 22.048], [6.837, 7.5, 21.5], [5.12, 2.809, 25.916], [4.468, 9.455, 19.253], [3.371, 4.105, 25.546], [8.787, 2.343, 17.586], [1.621, 2.81, 25.918], [6.872, 9.356, 25.544], [10.371, 0.326, 24.158], [6.871, 2.856, 23.962], [10.031, 5.736, 19.502], [5.123, 8.061, 25.914], [5.121, 0.002, 25.968], [0.466, 8.09, 18.166], [3.369, 2.854, 23.961], [10.347, 6.003, 21.605], [3.371, 9.356, 25.544], [1.923, 9.344, 21.87], [6.869, 4.105, 25.546], [10.302, 2.321, 21.466], [5.092, 1.226, 22.374], [1.253, 4.096, 21.087], [3.371, 0.328, 24.154], [10.478, 8.018, 20.759], [8.619, 6.692, 24.444], [10.374, 8.106, 23.957], [2.992, 7.995, 19.819], [8.809, 1.178, 22.307], [10.371, 9.353, 25.545], [1.534, 1.541, 22.31], [3.372, 5.578, 24.157], [0.395, 2.276, 17.042], [6.944, 2.597, 20.76], [1.62, 6.692, 24.442], [8.257, 7.606, 18.034], [4.835, 3.663, 16.205], [8.737, 6.941, 22.348], [8.621, 8.06, 25.915], [8.62, 0.002, 25.973], [6.836, 0.841, 21.529], [9.553, 2.57, 19.624], [1.67, 7.951, 15.659], [10.372, 2.853, 23.964], [7.978, 4.089, 20.128], [1.393, 9.315, 19.755], [3.326, 7.688, 21.799], [3.59, 5.54, 20.779], [5.122, 1.442, 24.443], [3.372, 8.105, 23.959], [1.621, 5.251, 25.969], [5.12, 5.252, 25.971], [7.261, 9.551, 18.449], [1.621, 1.442, 24.446], [8.622, 2.811, 25.919], [7.321, 5.241, 15.174], [2.878, 0.232, 19.855], [8.617, 5.251, 25.972], [6.87, 5.578, 24.156], [1.618, 6.587, 22.334], [6.874, 8.106, 23.958], [1.62, 8.06, 25.913], [6.873, 0.33, 24.156], [1.622, 0.001, 25.971], [3.253, 0.561, 21.792], [10.37, 4.106, 25.548], [1.158, 4.116, 15.025], [5.129, 6.902, 22.337], [6.089, 8.12, 19.694], [8.623, 1.443, 24.447], [10.369, 5.578, 24.158], [4.08, 7.078, 16.78], [8.8, 0.894, 13.08], [2.949, 6.645, 13.301], [9.814, 6.797, 18.091], [2.79, 9.444, 17.75], [5.935, 6.184, 18.317], [8.061, 4.131, 18.155], [7.194, 5.859, 20.486], [9.05, 7.021, 14.309], [6.676, 3.151, 13.644], [6.054, 10.457, 12.537], [3.169, 8.439, 16.288], [2.764, 2.022, 15.647], [5.257, 4.029, 18.911], [8.624, 0.341, 17.892], [1.184, 2.506, 15.502], [7.922, 9.376, 21.446], [7.336, 6.868, 14.268], [0.029, 0.132, 20.595], [2.824, 4.098, 20.268], [0.499, 1.43, 14.24], [6.177, 0.208, 19.736], [3.57, 2.643, 20.781], [2.482, 4.123, 18.618], [0.937, 6.497, 14.011], [4.035, 1.682, 17.961], [4.503, 9.384, 21.434], [6.703, 1.964, 17.403], [5.212, 2.85, 17.633], [8.61, 2.911, 15.591]]}, "structure_after_r2SCAN": {"cell_angstrom": [10.5, 10.5, 31.0], "elements": "O O O O O O Si O O O O O Si Si O O Si O O Si O O Si Si O O O Si O Si Si O O O O O Si O O O Si O O Si Si Si O Si Si Si Si Si O O Si Si O O O O O Si O O Si O O O O O O O Hf O Hf Hf O Hf Hf Hf O Hf O O O O O O O Hf Hf O Hf Hf O O O O Hf O O O Hf O O O O Hf O O O O O Hf O O O Hf Hf Hf O Hf O O O Hf Hf O O O O O O O O O O Hf Hf O O O Hf O O O O Tc O Na O O O O O Tc O O O Tc O Tc O Tc O O O O Na O O O Tc O", "tags": "110111010000111101000011111101010110011010100010111110011111100110000001211121212222122121212111212211212112111221112111122221221122122221211122111111111111111111111111111111", "positions_angstrom": [[8.566, 4.045, 10.709], [3.252, 10.039, 12.387], [5.738, 10.232, 6.14], [6.38, 8.169, 10.197], [6.943, 8.265, 15.33], [4.478, 0.797, 10.499], [6.43, 6.566, 7.368], [0.083, 5.67, 11.495], [1.25, 0.537, 7.253], [0.655, 1.933, 5.132], [3.642, 8.702, 6.578], [6.142, 5.999, 8.89], [5.448, 3.309, 12.583], [5.254, 7.009, 9.839], [10.039, 1.366, 8.96], [4.122, 9.987, 14.985], [0.728, 7.141, 7.769], [2.266, 1.867, 9.276], [9.621, 7.134, 5.222], [8.644, 1.46, 8.107], [10.139, 5.967, 7.526], [3.02, 0.403, 5.46], [4.283, 6.178, 12.771], [10.344, 1.463, 12.762], [7.358, 7.022, 12.292], [7.726, 1.441, 10.952], [9.107, 7.51, 10.382], [7.92, 3.999, 14.363], [0.461, 9.756, 5.027], [7.737, 8.027, 11.094], [0.999, 1.764, 8.289], [4.671, 6.446, 11.196], [2.16, 6.698, 7.116], [0.961, 7.176, 9.365], [6.047, 3.38, 11.047], [4.944, 6.432, 6.653], [1.363, 0.512, 5.636], [7.623, 2.581, 8.778], [9.739, 6.978, 16.639], [7.773, 0.113, 7.881], [3.296, 0.59, 9.422], [8.379, 9.39, 5.71], [5.446, 6.878, 13.747], [7.14, 9.61, 6.767], [4.124, 10.233, 6.517], [3.674, 7.267, 7.288], [4.452, 2.025, 12.78], [10.28, 2.947, 6.117], [0.158, 7.163, 10.755], [7.636, 0.371, 12.13], [1.837, 9.714, 11.555], [7.444, 2.915, 10.35], [8.987, 4.544, 13.271], [0.056, 8.493, 7.173], [9.87, 8.713, 5.72], [4.544, 0.548, 12.114], [0.778, 0.364, 12.052], [0.972, 8.3, 11.67], [4.58, 4.581, 12.939], [5.408, 10.345, 17.531], [-0.002, 2.9, 12.005], [9.252, 5.818, 6.17], [8.962, 2.128, 6.655], [8.2, 9.455, 11.665], [9.688, 4.329, 11.831], [9.746, 4.379, 5.526], [3.961, 7.389, 8.884], [6.796, 8.162, 7.431], [7.65, 5.815, 6.575], [4.055, 0.388, 8.011], [0.745, 3.134, 7.433], [2.3, 9.912, 9.997], [4.703, 7.645, 24.346], [8.966, 5.155, 21.54], [9.393, 10.314, 21.969], [6.438, 8.352, 21.393], [4.702, 3.761, 25.819], [4.087, 10.408, 19.11], [2.952, 5.057, 25.449], [8.659, 3.018, 17.598], [1.203, 3.761, 25.821], [6.454, 10.308, 25.447], [9.953, 1.278, 24.061], [6.453, 3.807, 23.865], [9.844, 6.659, 19.363], [4.705, 9.013, 25.817], [4.702, 0.953, 25.871], [0.231, 9.107, 18.0], [2.951, 3.806, 23.864], [9.942, 6.946, 21.512], [2.953, 10.307, 25.447], [1.5, 10.278, 21.779], [6.45, 5.057, 25.449], [9.902, 3.233, 21.462], [4.669, 2.205, 22.278], [0.903, 5.03, 21.036], [2.953, 1.279, 24.057], [10.026, 8.95, 20.61], [8.201, 7.643, 24.347], [9.956, 9.057, 23.86], [2.549, 8.974, 19.708], [8.388, 2.059, 22.246], [9.953, 10.305, 25.448], [1.152, 2.504, 22.218], [2.954, 6.53, 24.06], [0.279, 2.739, 17.118], [6.653, 3.488, 20.658], [1.202, 7.643, 24.345], [8.003, 8.529, 18.156], [4.638, 4.323, 16.043], [8.356, 7.936, 22.26], [8.203, 9.012, 25.818], [8.202, 0.954, 25.876], [6.416, 1.783, 21.482], [9.299, 3.444, 19.59], [1.71, 8.724, 15.345], [9.954, 3.805, 23.867], [7.645, 4.962, 19.922], [0.961, 10.299, 19.723], [2.923, 8.643, 21.681], [3.256, 6.462, 20.586], [4.704, 2.394, 24.346], [2.954, 9.056, 23.862], [1.202, 6.203, 25.872], [4.702, 6.203, 25.874], [6.954, 10.438, 18.635], [1.203, 2.393, 24.348], [8.204, 3.762, 25.822], [7.264, 5.389, 15.003], [2.444, 1.171, 19.721], [8.199, 6.203, 25.875], [6.451, 6.529, 24.059], [1.209, 7.529, 22.219], [6.456, 9.058, 23.861], [1.202, 9.011, 25.816], [6.455, 1.281, 24.059], [1.204, 0.952, 25.874], [2.853, 1.513, 21.672], [9.952, 5.057, 25.451], [0.827, 4.538, 14.998], [4.718, 7.82, 22.229], [5.617, 8.998, 19.671], [8.205, 2.394, 24.35], [9.95, 6.529, 24.061], [3.931, 7.848, 16.787], [8.836, 0.947, 13.116], [2.875, 6.646, 13.207], [9.584, 7.818, 18.06], [2.684, 10.312, 17.445], [5.611, 7.131, 18.203], [7.925, 4.859, 17.976], [6.937, 6.781, 20.31], [8.959, 7.252, 14.086], [6.738, 3.176, 13.606], [6.072, 10.586, 12.545], [3.151, 9.21, 16.107], [2.578, 2.631, 15.662], [5.201, 4.871, 18.696], [8.445, 1.082, 18.08], [0.961, 2.952, 15.518], [7.488, 10.28, 21.199], [7.253, 7.053, 14.216], [-0.39, 1.065, 20.615], [2.434, 5.022, 20.171], [0.445, 1.724, 14.299], [5.726, 1.155, 19.714], [3.224, 3.58, 20.638], [2.121, 5.012, 18.518], [0.898, 6.931, 13.963], [3.874, 2.495, 17.952], [4.058, 10.339, 21.35], [6.548, 2.705, 17.315], [5.063, 3.614, 17.503], [8.699, 3.229, 15.533]]}, "run_times": ["melt and quench of 2 cells with the learned potential PET-MAD, 64 runs (174 atoms): 2,402 to 5,936 s each on 4 vCPUs (AMD EPYC, Intel Xeon).", "r²SCAN relaxation, 128 runs (174 atoms): 200 to 1,229 s each on 16 vCPUs (AMD EPYC, Intel Xeon).", "HSE06 single point, 3 runs (174 atoms): 1,116 to 1,695 s each on 16 vCPUs (Intel Xeon)."]}